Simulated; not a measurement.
{"formula": "Ti4ZnSi7", "space_group": "I-4m2", "property": "Bader charges", "method": {"name": "r²SCAN, with Bader's analysis of the density", "program": "our DFT code", "known_error": "In our tests on over 100 crystals, our DFT code's and VASP's mean charges of an element differed by 0.01 e in the median, and by about 0.3 e at most, in perchlorates, where our DFT code's match a calculation with all the electrons."}, "notes": ["Sites are numbered by element in the order of the structure's list, and are given only where an element's atoms differ by 0.05 e or more.", "A Bader charge is not an oxidation state: in a salt it's usually smaller, and in an alloy it also counts how the atoms share the space.", "Our own script averages the atoms' charges, and gives any maximum of the density on a bond between two like atoms of a non-metal or metalloid to those atoms.", "Electrons between the atoms, as in an electride, count as an atom's unless the density has a maximum there."], "structure": {"cell": {"a": 3.555, "c": 27.226}, "sites": [["Ti", "4e", 0, 0, 0.1772], ["Ti", "4f", 0, 0.5, 0.0769], ["Zn", "2a", 0, 0, 0], ["Si", "2b", 0, 0, 0.5], ["Si", "2c", 0, 0.5, 0.25], ["Si", "2d", 0, 0.5, 0.75], ["Si", "4e", 0, 0, 0.3481], ["Si", "4f", 0, 0.5, 0.5917]], "relaxed_in": "r²SCAN", "starting_structure": "a calculated one, made by putting other elements into a structure from the Materials Project or the Crystallography Open Database and relaxing it with the learned potential PET-OMat"}, "values": {"mean_charges_e": {"Ti": 1.27, "Zn": -0.13, "Si": -0.7}, "charges_of_unlike_sites_e": {"Si1": -0.6, "Si2": -0.48, "Si3": -0.52, "Si4": -0.89, "Si5": -0.78}, "mean_basin_volumes_Å3": {"Ti": 9.9, "Zn": 13.4, "Si": 17.0}}, "ground_state": {"method": "r²SCAN", "program": "our DFT code", "energy_above_hull_meV_per_atom": 33, "magnetic_order": "none"}, "run_times": {"this_property": ["Our DFT code, r²SCAN single point with Bader charges (12 atoms, 512 k-points): 41 s on 4 vCPUs (AMD EPYC)."]}}